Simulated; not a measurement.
{"material": "amorphous SiO₂/largely crystalline HfO₂ with an oxide layer of 75% Ho and 25% Ba", "family": "dipole layers between amorphous silica and largely crystalline hafnia", "design": {"dopant": "Ba", "codopant": "Ho", "share": 75}, "added_cations_1e14_per_cm2": {"Ba": 1.81, "Ho": 5.44}, "method": "Learned potentials made this structure. NEP89 quenched the two films, and PET-MAD relaxed them, and then, with every mass set to 25 u, melted the middle of the stack at 5000 K, held it at 3200 K for 4.5 ps, cooled it to 1400 K in 9 ps and then to 100 K, and relaxed it. r²SCAN in our DFT code at 500 eV (PAW, Γ point, dipole correction) then relaxed it for up to 12 steps, towards 0.12 eV/Å. Atoms tagged 0 stayed where the potentials put them, and those tagged 2 moved as one body. The undoped stacks' and crystalline oxides' values were calculated beforehand in our DFT code, with the same PAW files. A threshold shift is the vacuum step of a blank, which is the same stack with a layer of HfO₂, less this stack's. The learned potential is poor for open 4f shells, so it melted Y in place of Ho, and only the DFT relaxation tells the two apart. There Ho is trivalent, with its 4f electrons held in the core, so their levels are left out of the gap.", "check_against_measurements": "This method missed its check: for six elements, differences between mean shifts were 0.32 V off, where 0.25 was allowed and predicting no change gives 0.44. That supports a large change's direction, and not its size. The other quantities are unchecked. No measured shift was compared for Ba. No measured shift was compared for Ho.", "limits": "There is no silicon channel, gate metal or fixed charge, and the layer was put at the interface by hand. The potentials have no explicit long-range electrostatics. PET-MAD's energies favour large dipoles more than r²SCAN's do, so it probably exaggerates differences between layers. The slab's free faces can set its gap. The melt's height is fixed by an assumed volume for each oxide, which the added thickness mostly repeats.", "note": "This is one small glass. Its step scatters from glass to glass by 0.6 to 1.2 V, depending on the layer, so only the mean of many is a prediction. A state's shares are as our DFT code divides it among the atoms, and another division would give other shares.", "caution": "Some of these results are doubtful; see the notes after them.", "zero_of_the_shifts": "The blank only adds HfO₂ to HfO₂, which should shift nothing, yet its vacuum step lies 0.26 ± 0.05 V from that of the stack with no layer, for an unknown cause. So the zero of these shifts is unsure by about that much, and those from the blank were mostly more negative than the measured ones.", "threshold_shift_of_all_cells_V": {"mean": -0.553, "standard_error": 0.078, "cells": 128, "mean_from_the_stack_with_no_layer": -0.289}, "r2SCAN": {"vacuum_step_hafnia_less_silica_eV": -1.75, "slab_gap_eV": 3.503, "highest_filled_state_shares": {"O": 0.95, "Si": 0.04, "Hf": 0.0, "Ho": 0.01, "Ba": 0.0}, "lowest_empty_state_shares": {"O": 0.45, "Si": 0.0, "Hf": 0.55, "Ho": 0.0, "Ba": 0.0}, "threshold_shift_V": 0.734, "largest_force_left_eV_per_angstrom": 0.097, "dopants": {"Ba": {"effective_coordination_number": 5.95, "oxygen_bond_angstrom": 2.772, "share_of_its_oxygens_on_Si": 0.67, "share_of_its_oxygens_on_Hf": 0.4}, "Ho": {"effective_coordination_number": 4.93, "oxygen_bond_angstrom": 2.22, "share_of_its_oxygens_on_Si": 0.4, "share_of_its_oxygens_on_Hf": 0.6}}, "Si_O_Si_bridges": 42, "oxygens_on_one_Si": 12, "O_O_bonds": 0}, "structure_from_the_learned_potentials": {"cell_angstrom": [10.5, 10.5, 29.0], "elements": "O Si O O O Si Si Si Si O O Si O O O O Si O O O O O O Si O Si O O O O O Si O O O O Si O O Si O O Si O Si Si O O O Si Si Si Si O Si Si O Si O O O Si Si O O O O O O O O O O Hf O O O Hf Hf Hf O O O Hf O O O O Hf Hf Hf Hf O Hf Hf O O O O O Hf Hf O O O Hf Hf Hf O O O O O O O Hf O O O O O O O Hf O O Hf Hf Hf O O Hf O O O O Hf O O O O O O Hf Ho O O O O Ho Ba O O Ho Ho O O O Ho O Ba Ho O", "tags": "1001110111111100000110001101011101111010101110000101000111010000011100012222111221212111111121221122212122212222111211122112121221112211221122121111111111111111111", "positions_angstrom": [[3.878, 1.078, 11.956], [4.524, 10.298, 5.685], [1.972, 4.996, 6.231], [3.254, 0.018, 9.63], [2.022, 3.04, 9.914], [5.225, 1.772, 11.29], [3.104, 3.962, 6.801], [7.986, 6.821, 10.959], [6.159, 9.347, 10.692], [0.772, 8.336, 10.398], [7.493, 8.386, 10.63], [1.293, 8.269, 11.96], [1.372, 0.935, 11.321], [7.48, 2.841, 10.051], [4.598, 0.019, 7.323], [3.506, 0.895, 5.022], [0.924, 6.164, 6.696], [7.426, 4.479, 6.078], [9.435, 8.549, 8.395], [8.069, 6.695, 12.555], [5.527, 8.995, 12.112], [1.912, 10.171, 6.626], [0.801, 6.593, 8.265], [9.848, 1.529, 6.029], [4.368, 6.337, 13.063], [9.14, 6.046, 16.261], [3.828, 8.836, 5.461], [8.419, 1.374, 12.001], [4.62, 3.964, 6.134], [4.625, 2.884, 10.23], [3.354, 5.062, 10.969], [10.392, 7.529, 9.275], [3.237, 8.404, 7.979], [6.046, 2.4, 12.55], [3.234, 8.879, 15.031], [1.798, 6.754, 12.301], [2.78, 0.162, 11.162], [7.57, 10.186, 7.278], [8.133, 3.943, 12.872], [2.565, 8.672, 6.505], [0.376, 8.775, 13.182], [9.697, 3.078, 6.436], [7.66, 2.423, 13.069], [2.379, 4.595, 13.545], [3.006, 5.613, 12.496], [2.15, 1.126, 5.905], [9.974, 0.565, 7.342], [9.91, 5.659, 6.312], [6.497, 2.114, 6.665], [3.376, 3.92, 9.819], [7.138, 0.727, 6.095], [8.593, 1.689, 10.395], [8.919, 4.444, 6.784], [8.658, 4.427, 8.402], [4.135, 9.626, 8.608], [7.332, 4.301, 9.325], [5.339, 8.906, 9.378], [0.856, 2.455, 10.867], [6.092, 4.233, 8.28], [2.657, 9.231, 11.933], [2.488, 2.455, 6.801], [8.942, 10.105, 8.16], [6.124, 3.7, 6.737], [1.508, 7.546, 6.022], [8.492, 1.073, 5.25], [7.1, 5.574, 10.318], [8.554, 0.283, 9.583], [9.412, 6.625, 10.194], [3.309, 4.565, 8.266], [6.03, 0.002, 5.149], [0.724, 1.404, 5.172], [6.09, 0.518, 10.639], [3.566, 2.753, 22.16], [5.317, 3.87, 22.442], [0.07, 5.28, 21.96], [5.31, 5.241, 23.911], [3.681, 3.801, 18.135], [4.723, 8.304, 13.784], [7.683, 6.805, 20.17], [7.069, 1.287, 23.551], [7.067, 0.03, 21.969], [0.852, 0.195, 15.945], [1.816, 10.49, 23.923], [7.035, 3.078, 19.603], [7.064, 8.004, 22.152], [1.267, 8.649, 17.801], [1.945, 8.932, 20.353], [6.314, 10.368, 17.6], [4.733, 10.077, 16.393], [3.324, 8.021, 18.891], [10.169, 1.663, 20.006], [3.759, 0.654, 20.016], [3.555, 5.281, 21.96], [1.342, 0.364, 17.83], [8.82, 3.868, 22.444], [8.813, 5.243, 23.912], [8.181, 1.247, 19.779], [4.965, 9.397, 20.239], [8.822, 10.491, 23.921], [5.317, 10.491, 23.924], [5.314, 9.121, 22.452], [3.563, 4.876, 19.728], [3.564, 0.029, 21.968], [10.265, 10.34, 18.96], [0.069, 2.754, 22.162], [3.56, 6.532, 23.545], [1.817, 3.871, 22.448], [0.145, 8.46, 19.585], [0.068, 0.031, 21.964], [0.063, 8.005, 22.155], [5.32, 2.434, 23.971], [1.809, 7.684, 23.975], [1.844, 1.26, 19.788], [7.081, 2.911, 17.675], [7.84, 1.905, 14.585], [3.568, 1.284, 23.551], [3.321, 10.211, 18.245], [9.603, 6.707, 19.631], [6.835, 8.057, 18.985], [1.82, 2.433, 23.978], [5.315, 7.681, 23.973], [4.642, 6.534, 19.235], [0.157, 3.284, 14.999], [7.062, 6.534, 23.54], [4.566, 8.062, 17.233], [7.06, 5.28, 21.956], [6.101, 6.626, 17.465], [8.815, 9.122, 22.448], [0.069, 1.282, 23.552], [0.03, 2.278, 18.161], [2.052, 6.408, 19.157], [6.847, 10.139, 19.465], [7.071, 2.754, 22.157], [8.81, 7.683, 23.972], [9.008, 3.605, 20.283], [1.836, 3.938, 20.379], [1.813, 9.122, 22.448], [3.562, 8.004, 22.161], [6.276, 7.46, 14.599], [5.314, 3.933, 20.396], [1.814, 5.242, 23.922], [8.818, 2.434, 23.978], [8.706, 8.942, 20.396], [0.063, 6.535, 23.545], [5.1, 3.144, 16.773], [7.992, 7.035, 16.82], [5.565, 1.439, 19.725], [0.53, 3.261, 12.176], [10.303, 6.825, 15.423], [6.665, 5.489, 13.916], [8.03, 9.311, 13.868], [5.648, 9.936, 14.689], [3.962, 1.405, 16.114], [0.248, 4.91, 19.258], [10.327, 4.753, 13.58], [5.685, 5.166, 16.123], [8.465, 5.001, 15.178], [7.07, 5.38, 18.967], [1.143, 8.589, 15.358], [10.028, 2.286, 9.979], [2.105, 2.006, 14.155], [9.071, 2.96, 16.307], [9.745, 4.974, 17.336]]}, "structure_after_r2SCAN": {"cell_angstrom": [10.5, 10.5, 29.0], "elements": "O Si O O O Si Si Si Si O O Si O O O O Si O O O O O O Si O Si O O O O O Si O O O O Si O O Si O O Si O Si Si O O O Si Si Si Si O Si Si O Si O O O Si Si O O O O O O O O O O Hf O O O Hf Hf Hf O O O Hf O O O O Hf Hf Hf Hf O Hf Hf O O O O O Hf Hf O O O Hf Hf Hf O O O O O O O Hf O O O O O O O Hf O O Hf Hf Hf O O Hf O O O O Hf O O O O O O Hf Ho O O O O Ho Ba O O Ho Ho O O O Ho O Ba Ho O", "tags": "1001110111111100000110001101011101111010101110000101000111010000011100012222111221212111111121221122212122212222111211122112121221112211221122121111111111111111111", "positions_angstrom": [[3.878, 1.1, 11.926], [4.524, 10.298, 5.685], [1.972, 4.996, 6.231], [3.265, 0.056, 9.596], [2.054, 2.962, 9.777], [5.23, 1.759, 11.245], [3.104, 3.962, 6.801], [7.988, 6.842, 10.918], [6.185, 9.313, 10.636], [0.826, 8.369, 10.291], [7.534, 8.387, 10.529], [1.33, 8.289, 11.841], [1.364, 0.975, 11.28], [7.48, 2.823, 10.011], [4.598, 0.019, 7.323], [3.506, 0.895, 5.022], [0.924, 6.164, 6.696], [7.426, 4.479, 6.078], [9.435, 8.549, 8.395], [7.986, 6.75, 12.521], [5.532, 8.81, 11.99], [1.912, 10.171, 6.626], [0.801, 6.593, 8.265], [9.848, 1.529, 6.029], [4.425, 6.239, 12.965], [9.167, 6.062, 15.987], [3.828, 8.836, 5.461], [8.456, 1.389, 11.953], [4.62, 3.964, 6.134], [4.644, 2.844, 10.16], [3.336, 4.984, 10.934], [10.395, 7.533, 9.253], [3.237, 8.404, 7.979], [6.051, 2.456, 12.464], [3.175, 8.928, 14.738], [1.897, 6.81, 12.205], [2.777, 0.207, 11.118], [7.57, 10.186, 7.278], [8.151, 3.957, 12.71], [2.565, 8.672, 6.505], [0.332, 8.756, 13.001], [9.697, 3.078, 6.436], [7.664, 2.448, 12.965], [2.326, 4.639, 13.497], [3.01, 5.589, 12.429], [2.15, 1.126, 5.905], [9.974, 0.565, 7.342], [9.91, 5.659, 6.312], [6.497, 2.114, 6.665], [3.389, 3.87, 9.77], [7.138, 0.727, 6.095], [8.606, 1.686, 10.348], [8.919, 4.444, 6.784], [8.658, 4.427, 8.402], [4.135, 9.626, 8.608], [7.335, 4.294, 9.313], [5.364, 8.907, 9.319], [0.86, 2.472, 10.733], [6.092, 4.233, 8.28], [2.668, 9.27, 11.858], [2.488, 2.455, 6.801], [8.942, 10.105, 8.16], [6.124, 3.7, 6.737], [1.508, 7.546, 6.022], [8.492, 1.073, 5.25], [7.116, 5.575, 10.3], [8.543, 0.26, 9.584], [9.453, 6.639, 10.228], [3.309, 4.565, 8.266], [6.03, 0.002, 5.149], [0.724, 1.404, 5.172], [6.097, 0.479, 10.666], [3.458, 2.716, 21.743], [5.209, 3.833, 22.024], [-0.038, 5.243, 21.542], [5.202, 5.204, 23.493], [3.588, 3.718, 17.747], [4.702, 8.224, 13.661], [7.528, 6.762, 19.709], [6.961, 1.25, 23.134], [6.959, -0.007, 21.552], [0.724, 0.114, 15.593], [1.708, 10.454, 23.506], [6.935, 3.038, 19.24], [6.956, 7.967, 21.735], [1.185, 8.609, 17.428], [1.846, 8.93, 19.951], [6.252, 10.402, 17.249], [4.652, 10.118, 16.086], [3.252, 7.991, 18.518], [10.077, 1.628, 19.628], [3.654, 0.633, 19.617], [3.447, 5.244, 21.543], [1.22, 0.351, 17.465], [8.712, 3.832, 22.027], [8.705, 5.206, 23.494], [8.091, 1.22, 19.398], [4.846, 9.351, 19.826], [8.714, 10.454, 23.504], [5.209, 10.454, 23.507], [5.206, 9.084, 22.034], [3.474, 4.844, 19.292], [3.456, -0.008, 21.55], [10.169, 10.3, 18.596], [-0.039, 2.717, 21.745], [3.452, 6.495, 23.128], [1.709, 3.834, 22.031], [0.047, 8.422, 19.19], [-0.04, -0.006, 21.546], [-0.045, 7.968, 21.738], [5.212, 2.397, 23.554], [1.701, 7.647, 23.558], [1.736, 1.231, 19.416], [6.999, 2.874, 17.339], [7.761, 1.974, 14.492], [3.46, 1.247, 23.134], [3.216, 10.219, 17.844], [9.478, 6.697, 19.301], [6.709, 8.049, 18.542], [1.712, 2.396, 23.561], [5.207, 7.644, 23.556], [4.542, 6.486, 18.758], [0.038, 3.269, 14.744], [6.954, 6.497, 23.123], [4.461, 8.09, 16.853], [6.952, 5.243, 21.538], [6.074, 6.726, 16.886], [8.707, 9.085, 22.03], [-0.039, 1.245, 23.134], [-0.059, 2.205, 17.773], [1.937, 6.396, 18.833], [6.772, 10.102, 19.102], [6.963, 2.718, 21.74], [8.702, 7.646, 23.555], [8.919, 3.581, 19.882], [1.754, 3.892, 19.983], [1.705, 9.085, 22.031], [3.454, 7.967, 21.744], [6.168, 7.341, 14.718], [5.219, 3.932, 19.989], [1.706, 5.205, 23.505], [8.71, 2.397, 23.561], [8.576, 8.941, 19.981], [-0.045, 6.498, 23.128], [5.056, 3.115, 16.422], [8.111, 7.166, 16.504], [5.464, 1.418, 19.374], [0.554, 3.395, 11.961], [10.342, 6.725, 15.07], [6.608, 5.416, 13.714], [8.091, 9.166, 13.942], [5.662, 9.849, 14.445], [3.91, 1.419, 15.733], [0.152, 4.934, 18.999], [10.278, 4.786, 13.407], [5.643, 5.07, 15.774], [8.395, 5.022, 14.985], [6.997, 5.386, 18.479], [1.127, 8.536, 15.091], [10.03, 2.255, 9.863], [1.993, 2.026, 13.977], [8.99, 3.011, 16.096], [9.761, 4.995, 17.061]]}, "notes_on_the_results": {"known_limit": "Where our DFT code holds a lanthanide's 4f shell in the core, it uses pslibrary's PAW files with an added f projector. That projector was set by agreement with VASP, so a repeat in VASP isn't wholly independent. "}, "run_times": ["melt and quench of 2 cells with the learned potential PET-MAD, 64 runs (163 atoms): 2,783 to 5,676 s each on 4 vCPUs (AMD EPYC, Intel Xeon).", "r²SCAN relaxation in our DFT code, 128 runs (163 atoms): 131 to 1,271 s each on 16 vCPUs (AMD EPYC, Intel Xeon).", "HSE06 single point in our DFT code, 4 runs (163 atoms): 660 to 1,453 s each on 16 vCPUs (Intel Xeon)."]}